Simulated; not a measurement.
{"material": "amorphous SiO₂/largely crystalline HfO₂ with an oxide layer of 50% In and 50% Th", "family": "dipole layers between amorphous silica and largely crystalline hafnia", "design": {"dopant": "Th", "codopant": "In", "share": 50}, "added_cations_1e14_per_cm2": {"In": 3.63, "Th": 3.63}, "method": "Learned potentials made this structure. NEP89 quenched the two films, and PET-MAD relaxed them, and then, with every mass set to 25 u, melted the middle of the stack at 5000 K, held it at 3200 K for 4.5 ps, cooled it to 1400 K in 9 ps and then to 100 K, and relaxed it. r²SCAN at 500 eV (PAW, Γ point, dipole correction) then relaxed it for up to 12 steps, towards 0.12 eV/Å. Atoms tagged 0 stayed where the potentials put them, and those tagged 2 moved as one body. The undoped stacks' and crystalline oxides' values were calculated beforehand in the DFT code, with the same PAW files. A threshold shift is the vacuum step of a blank, which is the same stack with a layer of HfO₂, less this stack's.", "check_against_measurements": "This method missed its check: for six elements, differences between mean shifts were 0.32 V off, where 0.25 was allowed and predicting no change gives 0.44. That supports a large change's direction, and not its size. The other quantities are unchecked. No measured shift was compared for In. No measured shift was compared for Th.", "limits": "There is no silicon channel, gate metal or fixed charge, and the layer was put at the interface by hand. The potentials have no explicit long-range electrostatics. PET-MAD's energies favour large dipoles more than r²SCAN's do, so it probably exaggerates differences between layers. The slab's free faces can set its gap. The melt's height is fixed by an assumed volume for each oxide, which the added thickness mostly repeats.", "note": "This is one small glass. Its step scatters from glass to glass by 0.6 to 1.2 V, depending on the layer, so only the mean of many is a prediction. A state's shares are as the DFT code divides it among the atoms, and another division would give other shares.", "zero_of_the_shifts": "The blank only adds HfO₂ to HfO₂, which should shift nothing, yet its vacuum step lies 0.26 ± 0.05 V from that of the stack with no layer, for an unknown cause. So the zero of these shifts is unsure by about that much, and those from the blank were mostly more negative than the measured ones. This layer's mean shift is negative from the blank and positive from the stack with no layer, so the calculation doesn't show which way it moves a threshold.", "threshold_shift_of_all_cells_V": {"mean": -0.2, "standard_error": 0.065, "cells": 126, "mean_from_the_stack_with_no_layer": 0.063}, "r2SCAN": {"vacuum_step_hafnia_less_silica_eV": -2.381, "slab_gap_eV": 3.493, "highest_filled_state_shares": {"O": 0.95, "Si": 0.03, "Hf": 0.0, "Th": 0.01, "In": 0.01}, "lowest_empty_state_shares": {"O": 0.57, "Si": 0.01, "Hf": 0.16, "Th": 0.12, "In": 0.15}, "threshold_shift_V": 1.43, "largest_force_left_eV_per_angstrom": 0.118, "dopants": {"In": {"effective_coordination_number": 5.3, "oxygen_bond_angstrom": 2.156, "share_of_its_oxygens_on_Si": 0.39, "share_of_its_oxygens_on_Hf": 0.5}, "Th": {"effective_coordination_number": 4.57, "oxygen_bond_angstrom": 2.289, "share_of_its_oxygens_on_Si": 0.32, "share_of_its_oxygens_on_Hf": 0.58}}, "Si_O_Si_bridges": 42, "oxygens_on_one_Si": 12, "O_O_bonds": 0}, "structure_from_the_learned_potentials": {"cell_angstrom": [10.5, 10.5, 29.0], "elements": "O O O O Si O O Si O O O Si O O Si O O Si O O O O O O O O O O Si O Si O Si O O Si O Si O O O O Si O Si O O Si O O Si Si Si O O Si O O O O O Si Si O Si Si O Si Si Si O O O O O O O O O O Hf Hf Hf Hf Hf O Hf O O Hf Hf O O O O O O O O Hf O O O Hf Hf O Hf O O Hf Hf O Hf O O Hf O O O O O O Hf O O Hf Hf Hf O O Hf Hf Hf O Hf O O O O O O O O O O O O Th O In O O O O Th O O O In In In Th O O Th O", "tags": "0100001010110000100011001011011001110111011010101010100011111110001101102121212122212111221212222211221212211112222121111221121121112222111112211111111111111111111111", "positions_angstrom": [[1.927, 1.31, 7.457], [7.814, 9.35, 9.647], [3.949, 4.829, 5.685], [0.362, 1.265, 5.336], [1.901, 1.433, 5.824], [4.692, 8.739, 5.201], [6.935, 7.126, 11.618], [2.369, 4.428, 5.815], [3.524, 9.71, 13.3], [0.579, 6.617, 7.259], [0.264, 6.62, 11.736], [5.693, 3.816, 13.929], [9.398, 4.539, 7.036], [5.057, 4.369, 7.886], [8.849, 8.543, 5.881], [2.846, 0.21, 5.309], [2.539, 3.398, 16.952], [0.757, 1.27, 8.573], [10.086, 7.746, 5.16], [2.122, 8.178, 5.68], [9.024, 0.644, 11.989], [8.731, 5.071, 11.255], [7.41, 8.107, 5.248], [7.438, 3.297, 8.262], [5.345, 2.623, 9.893], [5.612, 6.641, 6.495], [4.742, 7.683, 9.071], [2.35, 8.335, 10.182], [5.364, 5.053, 6.455], [0.708, 4.067, 11.707], [4.594, 2.581, 11.338], [6.166, 9.104, 7.319], [8.04, 3.655, 6.785], [3.017, 2.897, 11.118], [0.143, 5.163, 9.383], [8.72, 8.172, 9.033], [9.86, 1.13, 7.768], [3.631, 8.083, 13.235], [4.748, 1.141, 12.052], [0.827, 2.485, 9.628], [2.357, 2.89, 5.262], [9.237, 10.19, 16.279], [7.502, 5.982, 10.646], [6.804, 4.389, 5.974], [1.41, 2.726, 11.122], [1.598, 4.3, 7.271], [6.225, 9.751, 13.114], [5.981, 8.136, 6.012], [4.941, 0.806, 14.775], [1.528, 5.65, 5.061], [4.859, 0.131, 13.286], [9.491, 1.085, 6.181], [6.074, 3.805, 9.035], [8.904, 10.156, 5.73], [3.611, 9.394, 7.507], [0.962, 7.053, 5.742], [5.298, 3.598, 12.36], [10.233, 8.23, 9.616], [8.12, 6.707, 9.337], [1.04, 10.474, 9.478], [6.375, 4.966, 10.101], [0.001, 0.327, 12.489], [3.956, 8.354, 10.317], [8.875, 8.168, 7.455], [4.966, 9.235, 8.398], [0.256, 5.11, 7.774], [4.262, 7.748, 11.778], [10.331, 5.275, 10.985], [3.306, 9.262, 5.908], [0.926, 9.07, 10.238], [4.639, 9.874, 9.889], [8.444, 2.309, 5.961], [2.61, 6.621, 23.877], [0.397, 3.062, 19.096], [2.606, 1.372, 23.88], [9.734, 3.828, 16.397], [6.108, 9.062, 23.936], [8.486, 6.14, 18.064], [4.355, 1.412, 21.926], [4.295, 3.549, 14.767], [9.609, 5.25, 22.406], [4.358, 2.665, 23.51], [0.859, 7.914, 23.508], [9.578, 4.425, 18.316], [7.857, 7.914, 23.507], [2.126, 5.788, 15.821], [0.98, 6.889, 19.791], [9.501, 0.539, 20.216], [7.857, 1.414, 21.925], [0.858, 2.664, 23.508], [0.714, 0.07, 15.951], [2.609, 9.062, 23.939], [0.583, 9.42, 11.803], [0.86, 4.136, 22.12], [0.854, 1.413, 21.924], [2.609, 3.813, 23.937], [9.607, 6.618, 23.878], [7.856, 6.664, 21.923], [7.539, 8.422, 18.643], [3.835, 1.987, 16.107], [6.106, 6.621, 23.878], [9.608, 3.81, 23.931], [2.57, 0.006, 20.314], [2.611, 0.0, 22.411], [0.982, 1.219, 19.767], [6.108, 1.372, 23.88], [6.108, 5.25, 22.407], [5.659, 2.574, 19.674], [9.654, 5.538, 20.291], [8.156, 6.954, 19.864], [4.269, 1.021, 19.669], [7.858, 9.387, 22.12], [6.108, 0.001, 22.41], [9.609, 9.058, 23.931], [6.109, 3.812, 23.934], [7.467, 1.597, 19.843], [4.356, 6.662, 21.921], [4.676, 7.595, 14.411], [9.951, 8.153, 19.642], [2.756, 2.448, 19.804], [6.267, 5.924, 20.062], [4.358, 4.135, 22.12], [4.358, 7.912, 23.508], [7.916, 3.434, 18.907], [5.752, 2.442, 16.88], [7.859, 2.665, 23.508], [6.981, 7.32, 16.989], [6.042, 3.933, 18.099], [4.358, 9.385, 22.121], [2.584, 5.48, 20.332], [2.28, 4.05, 18.777], [4.333, 6.522, 19.608], [9.61, 0.0, 22.408], [0.862, 9.386, 22.121], [2.609, 5.25, 22.408], [7.858, 4.137, 22.119], [6.067, 0.146, 20.303], [7.682, 0.767, 18.08], [8.087, 6.95, 15.311], [1.899, 1.607, 15.343], [0.864, 5.546, 18.302], [9.609, 1.368, 23.88], [0.857, 6.661, 21.923], [2.659, 7.613, 18.914], [8.583, 8.443, 13.147], [1.032, 1.556, 12.185], [0.641, 0.286, 18.037], [10.46, 7.579, 13.693], [10.108, 5.286, 14.235], [9.217, 9.774, 18.412], [7.002, 2.937, 14.514], [2.237, 7.459, 13.657], [6.571, 5.239, 16.719], [4.231, 4.821, 18.544], [7.15, 0.62, 15.855], [5.033, 7.281, 17.813], [3.893, 0.762, 17.736], [6.396, 5.296, 13.939], [8.136, 4.773, 15.111], [6.72, 7.407, 13.667], [7.719, 9.582, 11.634], [1.214, 4.025, 15.046], [6.508, 9.095, 16.089], [0.111, 10.367, 14.033], [3.228, 7.528, 16.362], [1.504, 8.798, 16.012]]}, "structure_after_r2SCAN": {"cell_angstrom": [10.5, 10.5, 29.0], "elements": "O O O O Si O O Si O O O Si O O Si O O Si O O O O O O O O O O Si O Si O Si O O Si O Si O O O O Si O Si O O Si O O Si Si Si O O Si O O O O O Si Si O Si Si O Si Si Si O O O O O O O O O O Hf Hf Hf Hf Hf O Hf O O Hf Hf O O O O O O O O Hf O O O Hf Hf O Hf O O Hf Hf O Hf O O Hf O O O O O O Hf O O Hf Hf Hf O O Hf Hf Hf O Hf O O O O O O O O O O O O Th O In O O O O Th O O O In In In Th O O Th O", "tags": "0100001010110000100011001011011001110111011010101010100011111110001101102121212122212111221212222211221212211112222121111221121121112222111112211111111111111111111111", "positions_angstrom": [[1.927, 1.31, 7.457], [7.86, 9.366, 9.654], [3.949, 4.829, 5.685], [0.362, 1.265, 5.336], [1.901, 1.433, 5.824], [4.692, 8.739, 5.201], [6.97, 7.124, 11.628], [2.369, 4.428, 5.815], [3.642, 9.7, 13.336], [0.579, 6.617, 7.259], [0.312, 6.597, 11.748], [5.85, 3.821, 13.922], [9.398, 4.539, 7.036], [5.057, 4.369, 7.886], [8.849, 8.543, 5.881], [2.846, 0.21, 5.309], [2.708, 3.443, 16.965], [0.757, 1.27, 8.573], [10.086, 7.746, 5.16], [2.122, 8.178, 5.68], [9.143, 0.694, 12.055], [8.75, 5.071, 11.261], [7.41, 8.107, 5.248], [7.438, 3.297, 8.262], [5.366, 2.632, 9.898], [5.612, 6.641, 6.495], [4.762, 7.679, 9.059], [2.375, 8.316, 10.157], [5.364, 5.053, 6.455], [0.711, 4.043, 11.704], [4.642, 2.618, 11.352], [6.166, 9.104, 7.319], [8.04, 3.655, 6.785], [3.072, 3.007, 11.158], [0.153, 5.153, 9.385], [8.739, 8.169, 9.034], [9.86, 1.13, 7.768], [3.74, 8.077, 13.233], [4.725, 1.174, 12.068], [0.885, 2.474, 9.635], [2.357, 2.89, 5.262], [9.392, 10.286, 16.264], [7.52, 5.983, 10.646], [6.804, 4.389, 5.974], [1.475, 2.738, 11.119], [1.598, 4.3, 7.271], [6.341, 9.855, 13.108], [5.981, 8.136, 6.012], [5.034, 0.826, 14.788], [1.528, 5.65, 5.061], [4.943, 0.165, 13.287], [9.491, 1.085, 6.181], [6.082, 3.815, 9.031], [8.904, 10.156, 5.73], [3.611, 9.394, 7.507], [0.962, 7.053, 5.742], [5.418, 3.594, 12.369], [10.252, 8.2, 9.623], [8.134, 6.708, 9.338], [1.032, 10.457, 9.457], [6.39, 4.975, 10.098], [0.129, 0.323, 12.49], [3.978, 8.345, 10.304], [8.875, 8.168, 7.455], [4.966, 9.235, 8.398], [0.256, 5.11, 7.774], [4.3, 7.742, 11.759], [10.349, 5.262, 10.987], [3.306, 9.262, 5.908], [0.953, 9.052, 10.212], [4.645, 9.873, 9.888], [8.444, 2.309, 5.961], [2.81, 6.717, 23.879], [0.588, 3.143, 19.129], [2.806, 1.468, 23.882], [9.901, 3.848, 16.42], [6.308, 9.158, 23.938], [8.674, 6.194, 18.068], [4.555, 1.508, 21.928], [4.461, 3.582, 14.778], [9.808, 5.346, 22.408], [4.558, 2.761, 23.512], [1.059, 8.01, 23.509], [9.766, 4.476, 18.31], [8.057, 8.01, 23.509], [2.277, 5.821, 15.846], [1.175, 6.955, 19.78], [9.696, 0.602, 20.225], [8.057, 1.51, 21.927], [1.058, 2.76, 23.51], [0.871, 0.117, 15.934], [2.808, 9.158, 23.941], [0.641, 9.406, 11.786], [1.059, 4.232, 22.121], [1.054, 1.509, 21.926], [2.808, 3.909, 23.939], [9.806, 6.714, 23.88], [8.055, 6.76, 21.925], [7.74, 8.485, 18.623], [3.99, 2.044, 16.119], [6.306, 6.717, 23.88], [9.808, 3.906, 23.933], [2.764, 0.075, 20.317], [2.81, 0.096, 22.413], [1.176, 1.296, 19.761], [6.308, 1.468, 23.882], [6.308, 5.346, 22.409], [5.848, 2.625, 19.66], [9.859, 5.633, 20.297], [8.36, 7.023, 19.854], [4.466, 1.077, 19.66], [8.057, 9.483, 22.122], [6.308, 0.097, 22.412], [9.808, 9.154, 23.933], [6.308, 3.908, 23.936], [7.664, 1.66, 19.832], [4.556, 6.758, 21.923], [4.817, 7.584, 14.379], [10.153, 8.226, 19.617], [2.956, 2.508, 19.776], [6.459, 5.985, 20.071], [4.558, 4.231, 22.122], [4.557, 8.008, 23.51], [8.106, 3.503, 18.93], [5.905, 2.511, 16.885], [8.058, 2.761, 23.51], [7.171, 7.373, 16.978], [6.227, 3.987, 18.109], [4.558, 9.481, 22.123], [2.775, 5.561, 20.333], [2.466, 4.123, 18.776], [4.537, 6.582, 19.588], [9.809, 0.096, 22.41], [1.062, 9.482, 22.123], [2.808, 5.346, 22.409], [8.057, 4.233, 22.121], [6.264, 0.211, 20.31], [7.851, 0.833, 18.074], [8.269, 6.979, 15.293], [2.056, 1.656, 15.354], [1.041, 5.606, 18.302], [9.808, 1.464, 23.882], [1.057, 6.757, 21.925], [2.852, 7.649, 18.868], [8.671, 8.474, 13.124], [1.172, 1.534, 12.168], [0.819, 0.389, 18.026], [10.556, 7.588, 13.684], [10.243, 5.287, 14.252], [9.396, 9.862, 18.395], [7.146, 2.914, 14.504], [2.35, 7.473, 13.698], [6.782, 5.271, 16.717], [4.419, 4.877, 18.543], [7.268, 0.667, 15.82], [5.238, 7.32, 17.804], [4.105, 0.798, 17.736], [6.566, 5.29, 13.942], [8.3, 4.794, 15.118], [6.858, 7.422, 13.672], [7.833, 9.647, 11.632], [1.392, 4.06, 15.048], [6.676, 9.111, 16.051], [0.296, 10.347, 14.027], [3.379, 7.56, 16.354], [1.652, 8.854, 16.073]]}, "run_times": ["melt and quench of 2 cells with the learned potential PET-MAD, 64 runs (166 atoms): 2,127 to 7,478 s each on 4 vCPUs (AMD EPYC, Intel Xeon).", "r²SCAN relaxation, 128 runs (166 atoms): 109 to 1,569 s each on 16 vCPUs (AMD EPYC, Intel Xeon).", "HSE06 single point, 4 runs (166 atoms): 486 to 1,029 s each on 16 vCPUs (AMD EPYC, Intel Xeon)."]}